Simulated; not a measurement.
{"property": "migration barrier of a dopant or an impurity", "host": "InGaZnO4", "host_structure": "ordered crystalline", "guest": "Hf", "defect": "interstitial Hf", "charge": 4, "unpaired_electrons": 0, "choice_of_charge": "A rough first look in r²SCAN tried the charges +4, +3 and +2, and set aside +3 and +2, for which it had no lowest form that held its carriers. This one was taken as the only one left. It needn't be the stable one at a given Fermi level.", "definition": "The highest point of the lowest path that was found on which the guest can travel without end in at least one direction, counted from the defect's lowest form (a form is a relaxed local minimum), at a fixed charge and spin. As for diffusion in equilibrium, the path needn't pass through that form, though a guest that starts there has to get out of it first. The guest may take a host atom's site while that atom stays beside it (within 3.3 Å for the lowest form, unless the path has a lower one, and about 4.6 Å on the way, or 0.3 Å more in the larger cell). It leaves out the energy to form the defect, and any trapping at others.", "method": "Plane-wave PAW DFT in our DFT code, on the host's r²SCAN lattice, with the supercell fixed and all atoms free. Forms were relaxed from many starts and joined by climbing-image elastic bands, in r²SCAN at 420 eV, in 84 sites with one mean-value k-point. The search then went on from its low forms and hops in 252 sites with one mean-value k-point. In all it took 321 relaxations and 294 bands in r²SCAN. r²SCAN's barrier is from single points on the deciding structures, at 520 eV with 2×2×2 k-points. HSE06's adds to each of those the change from r²SCAN to HSE06 in the 84-site cell, where both relaxed the forms and the bands. HSE06 had no search of its own. The barrier has no spin polarisation. Single points at 420 eV, with the searches' k-points, then tested the lowest form and the highest saddle against r²SCAN's triplet and, if that lay under 2.5 eV above, against a start with opposite spins. Warnings about magnetism can come from those. A charged cell has a uniform background, and no correction, which would nearly cancel in a barrier. There is no zero-point, thermal, spin–orbit or added dispersion term.", "known_errors": "Against measured barriers of interstitials, r²SCAN missed 13 in covalent semiconductors, mostly silicon, by 0.11 eV on average (at worst 0.75 too low); 5 of H, Li and He in TiO₂, SnO₂ and In₂O₃ by 0.42 eV on average (at worst 1.15 too low); and 10 loosely measured ones, most in nitrides, by 0.43 eV on average (at worst 1.15 too low). HSE06 did about as well. None was of a halogen or in HfO₂, ZrO₂ or Al₂O₃, and a measured barrier can include trapping or be along a harder direction. The search can miss a lower form or path. A second one, with other random starts and twice the effort, moved 3 of 97 barriers by over 0.1 eV. VASP, on the same structures, came within 0.02 eV of 18 r²SCAN barriers of closed-shell defects in hosts with a gap, on average, and 0.11 at worst.", "doubts": ["Some of these results are doubtful; see the notes after them."], "migration_barrier_eV": {"r2SCAN": 1.52, "HSE06": 1.46}, "r2SCAN_barrier_is_for_travel": "along [0 1 0]", "directions": {"about": "These are r²SCAN's as relaxed, and those by extent count from form A. Directions and planes are in the conventional cell, and stand for their equivalents, which together may span more dimensions than one path does. All but the lowest had a lighter search, and so are upper bounds.", "r2SCAN_barriers_by_extent_of_travel_eV": {"along [0 1 0]": 1.52, "within the (0 0 1) plane": 2.14, "in all three dimensions": 2.29}, "if_it_never_rests_on_a_host_site": {"r2SCAN_barrier_eV": 1.32, "from_a_form_whose_r2SCAN_energy_is_eV": 0.2, "which_is": "Hf 0.7 Å from a site of In, with a displaced In atom 3.1 Å from it. Nearest to the guest are 6 O at 2.04 to 2.19 Å."}}, "path": {"about": "Structures and energies here are r²SCAN's as relaxed, before the final single points, and energies count from form A. A letter stands for all of a form's copies by symmetry, and a hop may be taken either way. Up to five of the lowest forms are listed, with those on the path. Other atoms than those named may lie well off their sites.", "forms": {"A": {"r2SCAN_energy_eV": 0.0, "is": "Hf on a site of Ga, with a displaced Ga atom 2.9 Å from it. Nearest to the guest are 5 O at 1.95 to 2.13 Å."}, "B": {"r2SCAN_energy_eV": 0.09, "is": "Hf on a site of Ga, with a displaced Ga atom 3.1 Å from it. Nearest to the guest are 5 O at 1.95 to 2.12 Å."}, "C": {"r2SCAN_energy_eV": 0.2, "is": "Hf 0.7 Å from a site of In, with a displaced In atom 3.1 Å from it. Nearest to the guest are 6 O at 2.04 to 2.19 Å."}, "D": {"r2SCAN_energy_eV": 0.21, "is": "Hf on a site of Zn, with a displaced Zn atom 2.7 Å from it. Nearest to the guest are 5 O at 1.95 to 2.14 Å."}, "E": {"r2SCAN_energy_eV": 0.23, "is": "Hf 0.4 Å from a site of In, with a displaced In atom 3.0 Å from it. Nearest to the guest are 6 O at 2.04 to 2.28 Å and 1 O at 2.55 Å."}, "F": {"r2SCAN_energy_eV": 0.23, "is": "Hf between the sites. Nearest to the guest are 6 O at 1.97 to 2.24 Å."}, "G": {"r2SCAN_energy_eV": 0.42, "is": "Hf 0.3 Å from a site of In, with a displaced In atom 4.1 Å from it. Nearest to the guest are 7 O at 2.07 to 2.44 Å."}, "H": {"r2SCAN_energy_eV": 0.72, "is": "Hf 0.4 Å from a site of In, with a displaced In atom 4.0 Å from it. Nearest to the guest are 7 O at 2.07 to 2.37 Å."}, "I": {"r2SCAN_energy_eV": 1.32, "is": "Hf between the sites, with a displaced In atom 2.8 Å from it. Nearest to the guest are 5 O at 1.97 to 2.19 Å."}}, "hops": [{"hop": 1, "between": ["I", "C"], "largest_moves": "In by 1.4 Å and Hf by 0.7 Å", "r2SCAN_energies_along_it_eV": [1.32, 1.4, 1.26, 0.89, 0.32, 0.2]}, {"hop": 2, "between": ["I", "F"], "largest_moves": "Hf by 1.5 Å", "r2SCAN_energies_along_it_eV": [1.32, 1.43, 1.52, 1.12, 0.49, 0.23], "is_the_highest": true}, {"hop": 3, "between": ["C", "H"], "largest_moves": "In by 1.7 Å and In by 1.1 Å", "r2SCAN_energies_along_it_eV": [0.2, 0.32, 0.54, 0.78, 0.95, 0.72]}, {"hop": 4, "between": ["H", "G"], "largest_moves": "In by 2.3 Å and Hf by 0.7 Å", "r2SCAN_energies_along_it_eV": [0.72, 0.96, 1.15, 1.21, 1.35, 1.13, 0.76, 0.7, 0.6, 0.42]}], "a_sequence_of_hops_that_repeats": [1, 2, 2, 1, 3, 4, 4, 3], "at_the_highest_saddle": "Nearest to the guest are 5 O at 1.96 to 2.16 Å and 1 O at 2.43 Å.", "r2SCAN_top_of_the_lowest_path_found_that_passes_through_A_as_relaxed_eV": 2.29}, "r2SCAN_as_relaxed_by_sites_in_the_supercell_eV": {"84": 1.46, "252": 1.52, "84, for the larger cell's form and saddle": 1.46}, "structures": {"about": "The cells are the host's r²SCAN ones. The atoms are those within 4.5 Å of the guest, in Å from it, as r²SCAN relaxed them. The saddle needn't lie beside the lowest form.", "space_group": "P2/m (10)", "conventional_cell_ang": [[5.758, 0.0, 0.0], [0.0, 3.296, 0.0], [-2.003, 0.0, 8.598]], "supercell_ang": [[7.76, 9.887, -8.598], [7.76, -9.887, -8.598], [-9.513, 9.887, -8.598]], "lowest_form": ["Hf 0.00 0.00 0.00", "O -0.86 -1.75 0.00", "O -0.86 1.75 0.00", "O 2.04 0.00 0.01", "O 0.23 0.00 2.04", "O 0.33 0.00 -2.10", "Ga 2.20 0.00 -1.83", "Zn -0.90 1.73 2.52", "Zn -0.90 -1.73 2.52", "Ga 2.06 0.00 2.54", "Zn -2.85 -1.69 -0.27", "Zn -2.86 1.69 -0.27", "Ga 0.13 3.37 -0.18", "Ga 0.13 -3.37 -0.18", "Zn 3.14 1.84 -0.01", "Zn 3.15 -1.84 -0.02", "O -3.74 0.00 0.14", "In -0.81 -1.70 -3.30", "In -0.81 1.70 -3.30", "O 0.15 -3.28 1.98", "O 0.15 3.28 1.98", "O -2.66 -1.63 -2.23", "O -2.66 1.63 -2.24", "O 1.97 3.32 0.13", "O 1.97 -3.32 0.13", "O -2.82 -1.65 2.11", "O -2.82 1.65 2.11", "O 0.17 -3.26 -2.12", "O 0.17 3.26 -2.12", "O 2.90 -1.62 2.08", "O 2.90 1.62 2.08", "O 3.03 1.57 -2.19", "O 3.03 -1.58 -2.19", "Ga -3.74 0.00 2.33"], "highest_saddle": ["Hf 0.00 0.00 0.00", "O -1.70 0.96 0.22", "O -0.26 -0.73 -1.86", "O 1.75 -1.02 0.07", "O 1.11 1.79 0.07", "O 0.34 0.39 2.10", "O -1.20 -2.06 0.43", "Zn -1.67 0.93 -2.00", "Ga 1.71 -1.00 -2.02", "In -0.76 -1.39 2.43", "In 2.53 0.68 1.44", "In -0.65 2.44 1.70", "O -0.43 2.39 -2.14", "O 2.45 0.70 -2.08", "Ga 1.44 2.31 -1.86", "Zn -1.38 -2.49 -1.66", "In -3.53 0.76 1.29", "O 0.66 -2.84 2.49", "In 2.48 -2.64 1.33", "O -2.74 -0.88 2.59", "O -3.54 0.75 -1.98", "O 2.47 -2.66 -2.05", "O -1.46 3.98 0.39", "O 3.38 -0.98 2.46", "O -1.33 0.70 -4.03", "O 1.43 -0.96 -3.95", "O -2.65 2.36 2.45", "O 4.32 0.74 0.31", "In -0.41 -4.24 1.23", "In -3.43 -2.52 1.25", "O -4.37 -0.91 0.18", "O 1.49 -4.21 0.17", "Ga -0.40 -0.90 -4.37"]}, "notes_on_the_results": {"doubts": ["In r²SCAN a form with the displaced host atom further from the guest, or the host further rearranged, lies up to 0.9 eV below the lowest compact form. It isn't the zero here, so the barrier may be too low by that much, or the defect may break up before it travels."]}, "warnings_in_any_run_including_those_set_aside": {"cutoff_below_recommended": "The cutoff of 420 eV is below the recommended 500 eV.", "changed_orbitals": "An atom's p, d or f electrons moved to other orbitals or atoms between two SCF runs.", "lost_moment": "An atom or the cell lost its initial magnetic moment.", "neb_end_point": "The last end point is at least 0.235 eV higher than another geometry on the same side of the energy maximum, so the barrier from this end point is underestimated.", "barrier_in_doubt": "The path is highest at an end point, so it has no barrier, to the accuracy of force_tolerance.", "no_starting_moments": "The calculation may have missed a lower-energy magnetic state."}, "run_times": ["a first look at one charge, with several r²SCAN relaxations side by side, in our DFT code (85 atoms): 286 s on 16 vCPUs (AMD EPYC).", "a stretch of the search, which is many r²SCAN relaxations and elastic bands, in our DFT code, 9 runs (85 to 253 atoms): 4,396 to 6,357 s each on 16 vCPUs (AMD EPYC).", "r²SCAN single point, in our DFT code, 2 runs (85 atoms): 21 to 22 s each on 16 vCPUs (AMD EPYC).", "r²SCAN single point, at the higher cutoff and on the finer mesh, in our DFT code, 6 runs (253 atoms): 284 to 391 s each on 16 vCPUs (AMD EPYC).", "relaxations in r²SCAN and then in HSE06, in our DFT code, 3 runs (85 atoms): 84 to 90 s each on 16 vCPUs (AMD EPYC).", "elastic bands in r²SCAN and then in HSE06, with their ends' relaxations, in our DFT code, 3 runs (85 atoms): 409 to 640 s each on 16 vCPUs (AMD EPYC).", "HSE06 single point, in our DFT code (85 atoms): 55 s on 16 vCPUs (AMD EPYC).", "r²SCAN single points that test a closed shell against spin-polarised states, in our DFT code, 2 runs (85 to 253 atoms): 68 to 639 s each on 16 vCPUs (AMD EPYC).", "r²SCAN and HSE06 single points that test a closed shell against spin-polarised states, in our DFT code (85 atoms): 231 s on 16 vCPUs (AMD EPYC)."]}